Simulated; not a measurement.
{"formula": "Sr2BiFeO6", "space_group": "Fm-3m", "property": "magnetic ordering temperature, exchange couplings and magnons", "method": {"name": "r²SCAN linear response, with a classical Monte Carlo", "program": "The DFT code and UppASD 6.0.2", "known_error": "On insulators it came within a fifth of the measured ordering temperature for 10 of 16 in our first test, but within a quarter for only 3 of 11 in a second, where it gave 0.5 to 5 times the measured one."}, "notes": ["These values belong to the calculated collinear order, which may well not be the real one, and another order would have others.", "The spins are turned slightly, with all the electrons free to relax, and the energy is mapped on E = −Σ J e·e over pairs of unit vectors, so a positive J favours parallel spins.", "The response is on a k-mesh of 108 points, with 212 empty bands and a smearing of 0.05 eV.", "The response leaves out the U with which the crystal was relaxed.", "The model leaves out anisotropy, which can hold a collinear order against a small gain.", "The Curie–Weiss temperature is much rougher than an ordering temperature, and can have the wrong sign where couplings compete.", "A coupling's neighbours are the number of such pairs that an atom of its first site has, on average.", "With the same couplings, quantum spins S would have mean-field and Curie–Weiss temperatures (S + 1)/S times as large as these classical ones.", "For Cr, Mn, Fe and Ni, r²SCAN's couplings are about 1.1 to 1.7 times too strong (judging by Alaei et al., arXiv:2504.15764). Classical spins order too low, which partly hides that in the temperature.", "The values leave out spin–orbit coupling.", "The remaining notes are on the crystal's structure and ground state.", "In our tests on oxides, the gap in r²SCAN with a U missed measured ones by 0.5 eV on average, and was about as often too wide as too narrow.", "r²SCAN+U can choose the wrong magnetic order, or give one to a crystal that really has none."], "caution": "Some of these results are doubtful; see the notes after them.", "values": {"neel_temperature_K": null, "mean_field_temperature_K": null, "curie_weiss_temperature_K": -637, "model_keeps_the_order": false, "magnon_bandwidth_meV": null, "mean_spins_with_what_they_induce_μB": {"Fe": 4.74}, "chief_couplings": [{"pair": "Fe–Fe", "distance_Å": 5.73, "neighbours": 4, "spins": "parallel", "J_meV": -20.0}, {"pair": "Fe–Fe", "distance_Å": 5.73, "neighbours": 8, "spins": "opposed", "J_meV": -14.8}, {"pair": "Fe–Fe", "distance_Å": 8.11, "neighbours": 6, "spins": "parallel", "J_meV": 5.6}, {"pair": "Fe–Fe", "distance_Å": 9.93, "neighbours": 16, "spins": "opposed", "J_meV": 0.19}, {"pair": "Fe–Fe", "distance_Å": 9.93, "neighbours": 8, "spins": "parallel", "J_meV": -0.09}]}, "structure": {"cell": {"a": 8.11}, "sites": [["Sr", "8c", 0.25, 0.25, 0.25], ["Bi", "4a", 0, 0, 0], ["Fe", "4b", 0.5, 0.5, 0.5], ["O", "24e", 0.2556, 0, 0]], "relaxed_in": "r²SCAN+U (U = 2.5 eV on Fe)", "starting_structure": "a calculated one from the Materials Project"}, "ground_state": {"method": "r²SCAN+U", "program": "dft", "energy_above_hull_meV_per_atom": 32, "magnetic_order": "antiferromagnetic"}, "notes_on_the_results": {"notes": ["In this calculation it is an insulator, with a gap of 0.32 eV. That is judged on a k-mesh, between whose points so narrow a gap may close.", "All of one atom's couplings add up to: Fe +68.1 meV. In such a sum each counts as positive where it favours this order. The model fades them out between 7 and 14 Å, and each sum is of the faded ones, though the chief couplings are given whole. Pairs that the crystal's symmetry relates have different couplings in this order, which no Heisenberg model on a rigid lattice would give. One cause may be that the order strains the cell, so that the pairs' lengths differ from those listed by up to 0.02 Å. The couplings are therefore averaged, and then add up to: Fe +97.7 meV. In the model, parallel spins lie 131 meV per spin above this order, with the structure held.", "In the model this order is stable against every small turn, so no spiral, canting or other order lies lower. That is for the averaged couplings. With those that were calculated, a small turn lowers this order's energy markedly, so a canted state or another order may lie lower.", "In a classical Monte Carlo (UppASD) it orders at 215 K, against 378 K in mean field. Couplings that oppose this order cancel 41% of those that favour it. The Monte Carlo's figure is sensitive to errors in that share.", "Magnons, by UppASD's linear spin-wave theory without anisotropy: their band is 65 meV wide, and long waves travel at 40 km/s in the fastest direction and 19 in the slowest.", "Since the couplings that were calculated leave this order far from stable, neither its ordering temperatures nor its magnons count as values.", "The remaining notes are on the crystal's structure and ground state.", "The crystal lies 32 meV per atom above another structure of this formula, one from Alexandria in space group P2_1/c.", "In its magnetic order, a distortion strains the crystal by up to 0.2%, which is averaged out in the structure that is given."]}, "run_times": {"this_property": ["r²SCAN single point (20 atoms, 64 k-points, spin-polarised, light settings): 22 s on 4 vCPUs (Intel Xeon).", "r²SCAN single point with exchange couplings (20 atoms, 108 k-points, spin-polarised): 3.4 min on 16 vCPUs (Intel Xeon).", "UppASD, classical Heisenberg Monte Carlo temperature scan with the model's ground state and spin waves (2 spins and 78 couplings per cell, supercells of some thousands of spins): 24 s on 16 vCPUs (AMD EPYC).", "Together these used 62 vCPU-minutes."]}}